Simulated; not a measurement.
{"formula": "CeTeCl", "space_group": "P4/nmm", "property": "Bader charges", "method": {"name": "r²SCAN+rVV10, with Bader's analysis of the density", "program": "our DFT code", "known_error": "In our tests on over 100 crystals, our DFT code's and VASP's mean charges of an element differed by 0.01 e in the median, and by about 0.3 e at most, in perchlorates, where our DFT code's match a calculation with all the electrons."}, "notes": ["A Bader charge is not an oxidation state: in a salt it's usually smaller, and in an alloy it also counts how the atoms share the space.", "Our own script averages the atoms' charges, and gives any maximum of the density on a bond between two like atoms of a non-metal or metalloid to those atoms.", "The values leave out spin–orbit coupling.", "The remaining notes are on the crystal's structure and ground state.", "r²SCAN leaves the 4f electron of trivalent Ce at the Fermi level, which can make an insulator a metal. A partly filled 4f shell has several states in r²SCAN, and a calculation can end in one that is up to 0.1 eV per atom above the lowest.", "The ground state leaves out spin–orbit coupling, which may narrow its gap.", "Beside the open 4f shell of trivalent Ce, Eu or Yb, the gap in r²SCAN+rVV10 usually opens at the 4f levels, and was 4 to 8 times too narrow in our tests on five oxides.", "r²SCAN+rVV10 can choose the wrong magnetic order, or give one to a crystal that really has none."], "caution": "The crystal's structure or ground state is in some doubt; see the notes after the results.", "structure": {"origin_choice": 2, "cell": {"a": 4.493, "c": 8.219}, "sites": [["Ce", "2c", 0.25, 0.25, 0.2405], ["Te", "2c", 0.25, 0.25, 0.6381], ["Cl", "2a", 0.75, 0.25, 0]], "relaxed_in": "r²SCAN+rVV10", "starting_structure": "a calculated one from the Materials Project"}, "values": {"mean_charges_e": {"Ce": 1.84, "Te": -1.08, "Cl": -0.76}, "mean_basin_volumes_Å3": {"Ce": 20.8, "Te": 39.0, "Cl": 23.2}}, "ground_state": {"method": "r²SCAN+rVV10", "program": "our DFT code", "energy_above_hull_meV_per_atom": 0, "magnetic_order": "antiferromagnetic", "kind_of_order_is_decided_in_this_method": false}, "notes_on_the_results": {"notes": ["The remaining notes are on the crystal's structure and ground state.", "The magnetic order is undecided, since the lowest states are too close to rank with confidence.", "The gap depends on the order: in r²SCAN+rVV10 and on the same k-points, another state, with a net moment of 1.0 μB per formula unit, has a gap that is 0.09 eV narrower."]}, "run_times": {"this_property": ["Our DFT code, r²SCAN+rVV10 single point with Bader charges (12 atoms, 120 k-points, spin-polarised): 2.0 min on 16 vCPUs (AMD EPYC)."]}}